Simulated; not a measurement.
{"material": "amorphous SiO₂/largely crystalline HfO₂ with an oxide layer of 50% Sr and 50% Zr", "family": "dipole layers between amorphous silica and largely crystalline hafnia", "design": {"dopant": "Zr", "codopant": "Sr", "share": 50}, "added_cations_1e14_per_cm2": {"Sr": 3.63, "Zr": 3.63}, "method": "Learned potentials made this structure. NEP89 quenched the two films, and PET-MAD relaxed them, and then, with every mass set to 25 u, melted the middle of the stack at 5000 K, held it at 3200 K for 4.5 ps, cooled it to 1400 K in 9 ps and then to 100 K, and relaxed it. r²SCAN at 500 eV (PAW, Γ point, dipole correction) then relaxed it for up to 12 steps, towards 0.12 eV/Å. Atoms tagged 0 stayed where the potentials put them, and those tagged 2 moved as one body. The undoped stacks' and crystalline oxides' values were calculated beforehand in the DFT code, with the same PAW files. A threshold shift is the vacuum step of a blank, which is the same stack with a layer of HfO₂, less this stack's.", "check_against_measurements": "This method missed its check: for six elements, differences between mean shifts were 0.32 V off, where 0.25 was allowed and predicting no change gives 0.44. That supports a large change's direction, and not its size. The other quantities are unchecked. Measured with Sr alone, in other stacks: the most negative of five caps of unknown dose (Kirsch et al., Applied Physics Letters, 2008), whose shifts were 0.25 to 0.6 V in size (Sivasubramani et al., VLSI Symposium 2007). No measured shift was compared for Zr.", "limits": "There is no silicon channel, gate metal or fixed charge, and the layer was put at the interface by hand. The potentials have no explicit long-range electrostatics. PET-MAD's energies favour large dipoles more than r²SCAN's do, so it probably exaggerates differences between layers. The slab's free faces can set its gap. The melt's height is fixed by an assumed volume for each oxide, which the added thickness mostly repeats.", "note": "This is one small glass. Its step scatters from glass to glass by 0.6 to 1.2 V, depending on the layer, so only the mean of many is a prediction. A state's shares are as the DFT code divides it among the atoms, and another division would give other shares.", "zero_of_the_shifts": "The blank only adds HfO₂ to HfO₂, which should shift nothing, yet its vacuum step lies 0.26 ± 0.05 V from that of the stack with no layer, for an unknown cause. So the zero of these shifts is unsure by about that much, and those from the blank were mostly more negative than the measured ones.", "threshold_shift_of_all_cells_V": {"mean": -0.602, "standard_error": 0.078, "cells": 128, "mean_from_the_stack_with_no_layer": -0.338}, "r2SCAN": {"vacuum_step_hafnia_less_silica_eV": 0.101, "slab_gap_eV": 3.626, "highest_filled_state_shares": {"Si": 0.0, "O": 0.95, "Hf": 0.04, "Sr": 0.01, "Zr": 0.0}, "lowest_empty_state_shares": {"Si": 0.03, "O": 0.29, "Hf": 0.0, "Sr": 0.01, "Zr": 0.67}, "threshold_shift_V": -1.879, "largest_force_left_eV_per_angstrom": 0.117, "dopants": {"Sr": {"effective_coordination_number": 5.32, "oxygen_bond_angstrom": 2.545, "share_of_its_oxygens_on_Si": 0.65, "share_of_its_oxygens_on_Hf": 0.35}, "Zr": {"effective_coordination_number": 4.77, "oxygen_bond_angstrom": 2.045, "share_of_its_oxygens_on_Si": 0.21, "share_of_its_oxygens_on_Hf": 0.68}}, "Si_O_Si_bridges": 42, "oxygens_on_one_Si": 12, "O_O_bonds": 0}, "structure_from_the_learned_potentials": {"cell_angstrom": [10.5, 10.5, 29.0], "elements": "Si O O Si O O O O O O O O O O Si O O O O Si O Si O Si O O O Si O O Si O Si Si O O O O O Si O O Si Si Si Si Si O O O O O O Si Si O O O Si Si Si Si O O O O O O Si Si O O O O O Hf O O Hf Hf O O O Hf Hf O Hf O Hf O O Hf O O O O O O O O O O Hf Hf O Hf O Hf Hf Hf O O Hf O O O O O O O O Hf O O O O O O Hf O O Hf O Hf Hf O Hf O Hf Hf Hf O O O O O O Sr Zr O O O Zr O O O O O Sr Zr Sr O Zr Sr", "tags": "01100000110010110111111101010010011001101110101111100110110000110000011012222112121222122211122222122121112111112111221112112121122211112221212211111111111111111111", "positions_angstrom": [[5.218, 5.362, 7.947], [1.654, 5.959, 11.3], [7.996, 3.802, 9.136], [4.324, 3.213, 6.058], [1.137, 1.319, 5.873], [6.629, 0.207, 6.076], [0.399, 10.289, 8.028], [4.559, 6.758, 7.388], [9.814, 5.737, 10.05], [4.135, 8.208, 15.762], [2.836, 3.386, 5.416], [2.194, 7.564, 6.603], [0.952, 7.919, 9.651], [7.838, 1.337, 8.193], [1.182, 3.596, 9.039], [1.396, 5.227, 8.827], [4.456, 1.588, 6.186], [9.295, 9.214, 9.992], [5.76, 6.853, 11.596], [0.609, 2.827, 13.84], [5.148, 5.235, 9.555], [4.427, 9.811, 9.386], [3.758, 0.22, 10.563], [8.7, 1.326, 12.343], [0.028, 6.51, 5.455], [9.126, 7.051, 17.96], [10.154, 7.907, 7.609], [0.831, 6.325, 9.926], [5.563, 3.87, 5.182], [4.366, 4.037, 7.48], [3.292, 1.741, 14.573], [4.326, 9.26, 6.235], [7.028, 4.199, 5.883], [8.685, 5.279, 8.956], [9.909, 7.718, 12.294], [3.38, 8.829, 8.6], [7.637, 2.713, 6.092], [5.606, 8.952, 10.086], [7.222, 1.394, 12.908], [1.472, 2.885, 6.152], [8.63, 4.617, 17.79], [7.546, 8.749, 11.894], [6.023, 8.46, 11.56], [0.607, 7.782, 6.285], [2.097, 4.41, 11.722], [0.201, 0.11, 6.406], [9.133, 8.96, 11.636], [6.588, 4.394, 11.587], [1.848, 1.682, 13.721], [0.738, 3.485, 15.28], [5.093, 9.126, 12.717], [1.792, 2.91, 7.744], [9.182, 0.542, 6.095], [6.337, 5.635, 10.643], [8.69, 2.338, 9.268], [9.522, 5.233, 7.505], [8.601, 1.729, 10.741], [2.012, 3.351, 10.436], [10.381, 8.952, 8.841], [7.81, 1.194, 6.591], [5.103, 0.162, 6.628], [3.623, 8.076, 7.174], [10.254, 2.801, 9.084], [9.72, 2.223, 13.271], [5.194, 0.178, 8.235], [0.514, 9.245, 5.571], [6.644, 5.122, 7.178], [0.252, 3.848, 5.679], [9.777, 5.136, 5.918], [3.22, 9.456, 16.252], [3.558, 4.409, 12.302], [8.309, 4.967, 5.196], [0.277, 9.592, 20.23], [5.462, 8.559, 21.994], [5.463, 5.84, 21.809], [1.965, 7.094, 23.391], [1.964, 5.841, 21.809], [7.291, 2.192, 15.62], [8.775, 5.691, 19.566], [5.46, 1.839, 23.383], [6.88, 9.871, 19.924], [3.71, 0.546, 23.747], [3.908, 9.788, 20.227], [7.211, 9.676, 22.28], [0.212, 4.432, 22.297], [1.959, 3.314, 22.001], [5.324, 7.153, 20.006], [7.208, 2.986, 23.817], [8.959, 1.839, 23.385], [8.962, 3.317, 22.004], [1.433, 0.788, 18.814], [2.411, 4.609, 16.061], [0.234, 2.482, 20.33], [7.211, 8.24, 23.813], [1.955, 0.59, 21.796], [8.966, 5.845, 21.815], [8.958, 0.592, 21.796], [1.964, 8.561, 21.993], [6.396, 10.302, 17.386], [0.209, 2.985, 23.818], [5.46, 0.588, 21.795], [1.545, 6.013, 14.721], [3.712, 4.429, 22.29], [2.157, 9.392, 19.385], [0.205, 5.324, 19.964], [5.353, 3.687, 19.688], [3.713, 8.242, 23.812], [2.087, 2.598, 19.58], [7.688, 2.844, 17.352], [0.019, 8.381, 17.07], [5.322, 5.49, 18.741], [3.45, 4.375, 20.207], [5.462, 7.092, 23.392], [6.155, 2.303, 18.505], [3.325, 7.296, 20.027], [4.045, 1.969, 19.615], [7.208, 0.544, 23.752], [3.715, 5.797, 23.764], [5.362, 8.075, 18.315], [1.264, 7.756, 18.528], [1.901, 3.896, 18.097], [3.713, 9.677, 22.276], [7.246, 4.348, 20.209], [7.404, 7.224, 19.815], [7.213, 5.798, 23.77], [3.022, 6.044, 17.447], [8.963, 8.563, 22.002], [6.532, 5.014, 16.267], [9.956, 0.867, 19.584], [5.462, 3.313, 21.998], [0.22, 5.798, 23.773], [1.958, 1.839, 23.384], [6.956, 7.583, 16.442], [5.263, 0.302, 18.989], [5.019, 6.491, 16.786], [2.283, 8.836, 12.835], [0.214, 9.679, 22.278], [0.207, 0.544, 23.753], [8.965, 7.096, 23.398], [7.441, 8.731, 18.223], [7.211, 4.431, 22.295], [9.274, 9.658, 17.862], [3.71, 2.986, 23.813], [0.217, 8.242, 23.811], [0.879, 4.052, 12.744], [9.741, 7.516, 15.402], [4.155, 5.412, 15.286], [6.439, 0.076, 14.908], [10.336, 6.421, 13.824], [1.618, 9.241, 16.233], [3.554, 0.159, 15.089], [3.554, 10.019, 17.756], [8.251, 6.037, 16.274], [9.002, 1.733, 18.153], [3.423, 2.846, 15.677], [4.366, 1.654, 13.338], [7.466, 6.217, 9.57], [8.782, 5.326, 14.383], [3.563, 6.835, 13.471], [2.085, 5.888, 19.3], [4.885, 2.738, 11.096], [9.466, 10.368, 12.355], [3.385, 10.248, 12.563], [6.62, 3.806, 14.035]]}, "structure_after_r2SCAN": {"cell_angstrom": [10.5, 10.5, 29.0], "elements": "Si O O Si O O O O O O O O O O Si O O O O Si O Si O Si O O O Si O O Si O Si Si O O O O O Si O O Si Si Si Si Si O O O O O O Si Si O O O Si Si Si Si O O O O O O Si Si O O O O O Hf O O Hf Hf O O O Hf Hf O Hf O Hf O O Hf O O O O O O O O O O Hf Hf O Hf O Hf Hf Hf O O Hf O O O O O O O O Hf O O O O O O Hf O O Hf O Hf Hf O Hf O Hf Hf Hf O O O O O O Sr Zr O O O Zr O O O O O Sr Zr Sr O Zr Sr", "tags": "01100000110010110111111101010010011001101110101111100110110000110000011012222112121222122211122222122121112111112111221112112121122211112221212211111111111111111111", "positions_angstrom": [[5.218, 5.362, 7.947], [1.656, 5.938, 11.264], [7.952, 3.809, 9.117], [4.324, 3.213, 6.058], [1.137, 1.319, 5.873], [6.629, 0.207, 6.076], [0.399, 10.289, 8.028], [4.559, 6.758, 7.388], [9.82, 5.702, 10.036], [3.919, 8.246, 15.445], [2.836, 3.386, 5.416], [2.194, 7.564, 6.603], [0.945, 7.93, 9.647], [7.838, 1.337, 8.193], [1.154, 3.641, 8.99], [1.396, 5.267, 8.778], [4.456, 1.588, 6.186], [9.234, 9.216, 9.923], [5.692, 6.845, 11.572], [0.472, 2.812, 13.703], [5.14, 5.242, 9.543], [4.424, 9.814, 9.368], [3.75, 0.259, 10.49], [8.61, 1.306, 12.23], [0.028, 6.51, 5.455], [8.944, 7.215, 17.62], [10.154, 7.907, 7.609], [0.823, 6.334, 9.906], [5.563, 3.87, 5.182], [4.366, 4.037, 7.48], [3.191, 1.8, 14.356], [4.326, 9.26, 6.235], [7.028, 4.199, 5.883], [8.671, 5.277, 8.954], [9.862, 7.684, 12.092], [3.38, 8.829, 8.6], [7.637, 2.713, 6.092], [5.593, 8.933, 10.042], [7.06, 1.317, 12.55], [1.472, 2.885, 6.152], [8.589, 4.753, 17.432], [7.479, 8.714, 11.877], [5.956, 8.453, 11.534], [0.607, 7.782, 6.285], [2.064, 4.362, 11.667], [0.201, 0.11, 6.406], [9.054, 8.951, 11.562], [6.573, 4.397, 11.562], [1.745, 1.716, 13.518], [0.635, 3.481, 15.125], [4.97, 9.132, 12.626], [1.792, 2.91, 7.744], [9.182, 0.542, 6.095], [6.318, 5.641, 10.635], [8.697, 2.367, 9.211], [9.522, 5.233, 7.505], [8.73, 1.745, 10.657], [1.95, 3.339, 10.375], [10.381, 8.952, 8.841], [7.81, 1.194, 6.591], [5.103, 0.162, 6.628], [3.623, 8.076, 7.174], [10.218, 2.877, 8.938], [9.573, 2.187, 13.217], [5.194, 0.178, 8.235], [0.514, 9.245, 5.571], [6.644, 5.122, 7.178], [0.252, 3.848, 5.679], [9.777, 5.136, 5.918], [3.023, 9.499, 15.933], [3.522, 4.341, 12.252], [8.309, 4.967, 5.196], [0.065, 9.76, 19.829], [5.274, 8.769, 21.596], [5.275, 6.05, 21.412], [1.777, 7.305, 22.994], [1.776, 6.051, 21.412], [7.01, 2.345, 15.257], [8.601, 5.854, 19.198], [5.272, 2.049, 22.985], [6.68, 10.012, 19.547], [3.522, 0.756, 23.35], [3.746, 9.945, 19.842], [7.023, 9.887, 21.882], [0.024, 4.642, 21.899], [1.771, 3.524, 21.603], [5.13, 7.436, 19.685], [7.021, 3.197, 23.419], [8.771, 2.049, 22.988], [8.774, 3.528, 21.607], [1.256, 0.949, 18.434], [2.286, 4.662, 15.83], [0.02, 2.633, 19.938], [7.023, 8.451, 23.416], [1.767, 0.801, 21.398], [8.778, 6.056, 21.418], [8.771, 0.802, 21.399], [1.776, 8.771, 21.595], [6.193, 10.431, 17.029], [0.022, 3.196, 23.421], [5.272, 0.798, 21.398], [1.435, 5.998, 14.48], [3.524, 4.639, 21.892], [1.961, 9.527, 19.043], [0.027, 5.467, 19.62], [5.169, 3.859, 19.316], [3.525, 8.453, 23.414], [1.894, 2.732, 19.262], [7.483, 3.052, 16.954], [-0.164, 8.506, 16.693], [5.123, 5.69, 18.442], [3.264, 4.545, 19.83], [5.275, 7.303, 22.994], [5.987, 2.473, 18.141], [3.13, 7.492, 19.654], [3.861, 2.136, 19.223], [7.021, 0.755, 23.355], [3.527, 6.008, 23.367], [5.18, 8.225, 17.932], [1.076, 7.908, 18.159], [1.707, 4.04, 17.786], [3.525, 9.888, 21.878], [7.071, 4.522, 19.808], [7.206, 7.384, 19.432], [7.025, 6.008, 23.372], [2.857, 6.166, 17.126], [8.775, 8.774, 21.604], [6.396, 5.06, 16.104], [9.766, 1.043, 19.15], [5.274, 3.524, 21.6], [0.032, 6.009, 23.375], [1.771, 2.049, 22.986], [6.784, 7.676, 16.068], [5.083, 0.482, 18.617], [4.873, 6.602, 16.533], [2.127, 8.877, 12.538], [0.026, 9.89, 21.88], [0.019, 0.755, 23.355], [8.777, 7.306, 23.0], [7.264, 8.865, 17.847], [7.024, 4.642, 21.897], [9.067, 9.808, 17.382], [3.522, 3.197, 23.416], [0.029, 8.452, 23.414], [0.756, 4.022, 12.59], [9.638, 7.513, 15.078], [4.058, 5.445, 15.026], [6.32, 0.161, 14.626], [10.217, 6.315, 13.561], [1.424, 9.344, 15.815], [3.424, 0.191, 14.78], [3.336, 10.107, 17.408], [8.113, 6.137, 15.956], [8.786, 1.894, 17.728], [3.361, 2.895, 15.463], [4.297, 1.743, 13.162], [7.463, 6.227, 9.57], [8.656, 5.302, 14.15], [3.39, 6.907, 13.267], [1.901, 6.051, 18.973], [5.072, 2.597, 11.011], [9.373, 10.345, 12.304], [3.26, 10.274, 12.455], [5.885, 3.983, 13.979]]}, "run_times": ["melt and quench of 2 cells with the learned potential PET-MAD, 64 runs (164 atoms): 3,184 to 4,962 s each on 4 vCPUs (AMD EPYC, Intel Xeon).", "r²SCAN relaxation, 128 runs (164 atoms): 120 to 1,260 s each on 16 vCPUs (AMD EPYC, Intel Xeon).", "HSE06 single point, 4 runs (164 atoms): 461 to 1,024 s each on 16 vCPUs (AMD EPYC, Intel Xeon)."]}